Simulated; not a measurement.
{"formula": "HgCd3Se4", "space_group": "P-43m", "property": "orbital make-up of the electronic states", "method": {"name": "r²SCAN+rVV10, with Löwdin's projections of the states", "program": "our DFT code", "known_error": "In our tests on 61 crystals, our DFT code and VASP agreed within 0.05 eV on a centre and 1 point on a share nine times in ten, but another choice of orbitals often changes a share by 10 to 60% of itself, and typically moves a centre by 0.1 eV, or by 0.3 for an early metal's d and 0.7 for a metal's p."}, "notes": ["Our DFT code projects the states on free atoms' orbitals, made orthogonal by Löwdin's method, and our own script averages over energy, so counts and shares are approximate.", "A shell's centre is the mean energy of the middle 80% of its filled states, over all its element's atoms, and its marks are the means around their 10% and 90% points. Its count includes its share of the bonds, so a formally empty shell has one too.", "In our tests against measurement (in arXiv:1505.05245 and arXiv:2007.11150), r²SCAN put the d states of Zn and Cd 1.6 to 3.2 eV too high.", "Energies are from the valence-band top, and states are counted down to −17 eV. A shell may have gaps between its marks, so its centre is a mean and needn't be a level. Weight in a distant band can pull a mark far out, and the centre too.", "The shares of the highest filled and the lowest empty state are means over any states that are degenerate with them. Those within 0.3 eV can differ, since a flatter band nearby can outweigh that state.", "These states are calculated without spin–orbit coupling, which would split Hg 5d and Se 4p.", "The remaining notes are on the crystal's structure and ground state.", "Without spin–orbit coupling, a narrow gap in r²SCAN+rVV10 of a compound of Sb, Te, Hg or Tl can be too wide as well as too narrow.", "With spin–orbit coupling a gap in r²SCAN+rVV10 is usually too narrow, so it needn't be nearer the real one than the gap without."], "caution": "Some of these results are doubtful; see the notes after them.", "values": {"filled_shells": {"Hg 5d": {"electrons_per_atom": 10.0, "centre_eV": -6.28, "lower_mark_eV": -6.5, "upper_mark_eV": -5.3}, "Cd 4d": {"electrons_per_atom": 10.0, "centre_eV": -7.97, "lower_mark_eV": -8.2, "upper_mark_eV": -7.6}, "Se 4p": {"electrons_per_atom": 5.1, "centre_eV": -2.12, "lower_mark_eV": -5.1, "upper_mark_eV": -0.7}}, "shares_within_0.3_eV_of_the_valence_band_top_percent": {"Se 4p": 90, "Cd 4d": 4, "Hg 5d": 4, "the rest": 2}, "shares_within_0.3_eV_of_the_conduction_band_bottom_percent": {"Se 4p": 13, "the rest": 86}, "shares_of_the_highest_filled_state_percent": {"Se 4p": 90, "Cd 4d": 4, "Hg 5d": 4, "the rest": 1}, "shares_of_the_lowest_empty_state_percent": {"Se 4p": 3, "the rest": 97}}, "structure": {"cell": {"a": 6.113}, "sites": [["Hg", "1a", 0, 0, 0], ["Cd", "3c", 0, 0.5, 0.5], ["Se", "4e", 0.2516, 0.2516, 0.2516]], "relaxed_in": "r²SCAN+rVV10", "starting_structure": "a calculated one from the Alexandria database"}, "ground_state": {"method": "r²SCAN+rVV10", "program": "our DFT code", "energy_above_hull_meV_per_atom": 9, "magnetic_order": "none"}, "notes_on_the_results": {"notes": ["At the conduction-band bottom the band is so light that few k-points lie near it, so the shares within 0.3 eV of it may be off by 10 points.", "The rest of the states lies in shells that aren't named, such as most elements' outer s, or in no orbital, as between the atoms. At the conduction-band bottom it is so large that the named shells are a poor description. Most metals' empty p shells aren't projected on, so their neighbours' counts and shares take in part of that weight."]}, "run_times": {"this_property": ["Our DFT code, r²SCAN+rVV10 single point with density of states (8 atoms, 5×5×5 k-mesh, 9×9×9 k-mesh for the density of states): 7 s on 16 vCPUs (AMD EPYC)."]}}